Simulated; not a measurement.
{"formula": "Ti4Ni3Rh2", "space_group": "C2/m", "property": "magnetic ground state among collinear orders", "method": {"name": "r²SCAN", "program": "dft", "known_error": "On metals with no moment on V to Ni or in an f shell in our tests, it told rightly whether a magnet has a net moment or is an antiferromagnet in 4 of 7, gave moments to 7 of 18 that have no magnetic order, and made weak magnets' moments several times too large. Its competing phases and elements may have used any of our builds. Put on one zero, their energies agreed within 0.13 meV per atom in nine of ten, but about one magnetic run in fifty ended in another state."}, "notes": ["The moments are spins alone, and a site's is that within a sphere whose radius is about 0.4 of its atom's shortest bond.", "A label such as Ti1 counts that element's sites, in the structure's order.", "The polarisation is averaged over about 0.1 eV.", "Moments that are too large can reverse the polarisation's sign, as they do in iron.", "In our tests r²SCAN made most magnetic metals' net moments too large, a few by over half. A weak moment can be several times too large, and even a large one may not be real."], "caution": "Some of these results are doubtful; see the notes after them.", "structure": {"cell": {"a": 8.081, "b": 3.847, "c": 8.059, "beta": 102.64}, "sites": [["Ti", "4i", 0.0354, 0, 0.3438], ["Ti", "4i", 0.3399, 0, 0.1162], ["Ni", "2a", 0, 0, 0], ["Ni", "4i", 0.3425, 0, 0.4455], ["Rh", "4i", 0.3184, 0, 0.7798]], "relaxed_in": "r²SCAN", "starting_structure": "a calculated one from the Alexandria database"}, "values": {"magnetic_order": "ferromagnetic", "kind_of_order_is_decided_in_this_method": false, "net_moment_μB_per_formula_unit": 1.0, "magnetisation_T": 0.095, "site_moments_μB": {"Ti1": 0.12, "Ti2": 0.24, "Ni1": 0.14, "Rh": -0.04}, "spin_polarisation_at_fermi_level_percent": 26, "list_of_orders": [{"order": "parallel spins", "energy_meV_per_magnetic_atom": 0}, {"order": "spins opposed in none of the Ti2–Ti2 pairs at 3.51 Å and all at 6.16 Å", "energy_meV_per_magnetic_atom": 0.1}, {"order": "spins opposed in all of the Ti2–Ti2 pairs at 3.51 Å and all at 6.16 Å (no moment on Ni)", "energy_meV_per_magnetic_atom": 3.6}, {"order": "spins opposed in all of the Ti2–Ti2 pairs at 3.51 Å and none at 6.16 Å (no moment on Ni)", "energy_meV_per_magnetic_atom": 3.6}]}, "ground_state": {"method": "r²SCAN", "program": "dft", "energy_above_hull_meV_per_atom": 95}, "notes_on_the_results": {"notes": ["By their coarse meshes of k-points, the list's energies can be several meV off.", "The magnetic order is undecided, since the lowest states are too close to rank with confidence. One of them has opposed spins and no net moment, and the values are for another. DFT often gives a metal weak moments that the real one lacks, so this one's may not be real.", "This is the lowest state found from 13 collinear starts. The list's distances and energies, per magnetic atom, are from rougher runs with fewer k-points, on the structure relaxed from parallel spins. With the two compared states relaxed and with the full k-points, the best other state lies 0.5 meV per magnetic atom higher. The list leaves out the state without moments, which lies at +5.3. The atoms that count as magnetic here are half of the Ti and 1/3 of the Ni."]}}